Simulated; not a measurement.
{"material": "amorphous Zr₁O₁.₇₁N₀.₁₉ on monolayer MoS₂", "family": "amorphous insulators on monolayer channels", "design": {"channel": "MoS2", "host": "Zr", "guest": null, "share": 0.3, "nitrogen": 0.1}, "what": "one periodic stack of amorphous Zr₁O₁.₇₁N₀.₁₉ and monolayer MoS₂, with two interfaces", "formula": "Mo12Zr38H8N8O68S24", "method": "A stack is periodic, with one perfect trigonal prismatic sheet of 12 formula units between the two faces of a film of the insulator. The film was melted and quenched alone by the learned potential PET-MAD, with every mass set to 25 u, and four hydrogens on each face, which extra anions balance (two H₂O in an oxide). Restraints kept it within 21 Å, the anions apart, and each hydrogen on an anion near its face. That potential, with D3's dispersion, laid the sheet on the film and set the stack's height. Then r²SCAN+rVV10 relaxed its atoms for up to about eight steps at Γ, and r²SCAN at one other k-point lined up the sheet and the film's middle by the potentials at their atoms. The insulator's edges are medians over 6 cells of the glass alone, which PET-MAD quenched and r²SCAN relaxed. They are from PBE0 with 1/ε∞ of exact exchange, in one snapshot of PET-MAD's zero-point and 300 K vibrations. The sheet is cut from the 2H crystal, as r²SCAN+rVV10 relaxes that. Its edges are the free sheet's in HSE06, each moved as spin–orbit coupling moves r²SCAN's. The code is our DFT code, but for the crystal, the spin–orbit shifts and the glass's ε∞, which are VASP's.", "check_against_measurements": {"summary": "This method failed its check, against 20 barriers for holes by photoemission on MoS₂ and WS₂ of one or more layers. A change of insulator was 1.31 eV off (root mean square), where 0.5 was allowed and predicting no change gives 1.28. The values were 1.0 eV off, and the worst, one each of TiO₂ and ZnO, 2.5 eV. Three changes of channel on silica were 0.95 eV off, against 0.57. Six conduction edges by internal photoemission were from 0.4 eV too low to 1.4 eV too high. These figures are from before hydrogen was tethered to the anions in the melt. The channel's gap, which the barrier for electrons subtracts, is unchecked, as are the density, the permittivity and the bonds.", "properties": {}}, "caveats": ["The barriers rest on the dipoles of the film's faces, which the potential and the assumed amount of hydrogen set, and the standard errors leave that out. The potential feels no long-range field, and nothing keeps a film unpolarised. So a stack's barriers are for the film's middle, between faces whose own can differ by 2 eV. An insulator that is grown on a sheet may meet it quite differently, and its screening of the sheet's gap isn't included.", "A stack has a gap if r²SCAN gives it over 0.3 eV at its one k-point. The others are averaged in, and the mean is unsound if they are the majority.", "By our own rule, a cell is partly crystallised if its cations' strongest Bragg peak is over half a perfect crystal's. Glassy ones have 0.15 to 0.4 of it, and some lie between.", "The hybrid's gaps of these glasses can miss those of real films by about 2 eV either way. Silica's is 9.9 eV against a measured 8.9 (Afanas'ev and Stesmans, 2000).", "The quick quench leaves defects in some films, such as molecules of water, or silicon with under four anions."], "against_photoemission": "This very pair wasn't compared. In the check's ZrO₂ on monolayer MoS₂, the barrier for holes is 1.51 eV below one group's measured value. In the check's ZrO₂ on multilayer MoS₂, the barrier for holes is 0.23 eV above one group's measured value. Those two groups' measurements conflict by about 1.7 eV, once the calculated change with thickness is allowed for. Nitrogen moves the valence edge, and this design may miss by another amount.", "this_stack": {"electron_barrier_ev": 1.913, "hole_barrier_ev": 0.735, "r2scan_gap_at_one_k_point_ev": 1.754}, "mean_of_all_stacks": {"electron_barrier_ev": 1.592, "hole_barrier_ev": 1.056, "percent_with_a_gap": 100.0}, "partly_crystallised": false, "strongest_bragg_peak_of_the_cations": 0.288, "closest_pair_across_without_hydrogen": {"atoms": "S–O", "angstrom": 2.93}, "hydrogens_on_no_anion": 0, "quench_ps": 14.4, "structure_from_learned_potential": {"lattice_angstrom": [[11.0, 0.0, 0.0], [-5.5, 9.526, 0.0], [0.0, 0.0, 24.954]], "sites_fractional": [["Mo", 0.1423, 0.6587, 0.0695], ["S", 0.8088, 0.3257, 0.0075], ["S", 0.8125, 0.3268, 0.1315], ["Mo", 0.3079, 0.9908, 0.0698], ["S", 0.9759, 0.6587, 0.0077], ["S", 0.9769, 0.6591, 0.1326], ["Mo", 0.1426, 0.1579, 0.0697], ["S", 0.8103, 0.8249, 0.0089], ["S", 0.8108, 0.8265, 0.1327], ["Mo", 0.3085, 0.4927, 0.0704], ["S", 0.9769, 0.1584, 0.0071], ["S", 0.9775, 0.1616, 0.1307], ["Mo", 0.4762, 0.8253, 0.0703], ["S", 0.1443, 0.4931, 0.007], ["S", 0.1409, 0.4926, 0.1313], ["Mo", 0.4759, 0.3256, 0.0711], ["S", 0.143, 0.9916, 0.0075], ["S", 0.1425, 0.9918, 0.1324], ["Mo", 0.6424, 0.6582, 0.0709], ["S", 0.3104, 0.3261, 0.0084], ["S", 0.3066, 0.325, 0.1331], ["Mo", 0.8101, 0.9927, 0.07], ["S", 0.4761, 0.6583, 0.0085], ["S", 0.4756, 0.6593, 0.133], ["Mo", 0.6429, 0.1586, 0.0705], ["S", 0.3103, 0.8256, 0.0074], ["S", 0.3085, 0.8248, 0.1322], ["Mo", 0.8104, 0.4932, 0.0702], ["S", 0.4761, 0.1595, 0.0084], ["S", 0.4729, 0.1563, 0.1324], ["Mo", 0.9775, 0.8251, 0.0703], ["S", 0.6422, 0.492, 0.0085], ["S", 0.6439, 0.4924, 0.1331], ["Mo", 0.9774, 0.3267, 0.0687], ["S", 0.643, 0.9924, 0.008], ["S", 0.6437, 0.9925, 0.1327], ["Zr", 0.9453, 0.6921, 0.3177], ["N", 0.4758, 0.4418, 0.5965], ["O", 0.5232, 0.2606, 0.3422], ["Zr", 0.7775, 0.3765, 0.3622], ["Zr", 0.9101, 0.7934, 0.5182], ["O", 0.1196, 0.9439, 0.7984], ["Zr", 0.1984, 0.8893, 0.4332], ["O", 0.633, 0.4183, 0.417], ["Zr", 0.6261, 0.5943, 0.4483], ["Zr", 0.8664, 0.657, 0.7398], ["O", 0.2649, 0.5554, 0.7055], ["Zr", 0.7264, 0.0077, 0.7216], ["O", 0.3259, 0.7288, 0.3426], ["O", 0.7376, 0.5853, 0.5139], ["N", 0.1314, 0.2621, 0.3337], ["O", 0.0509, 0.6694, 0.7726], ["Zr", 0.3299, 0.2533, 0.6418], ["O", 0.929, 0.363, 0.3121], ["Zr", 0.9914, 0.1563, 0.6049], ["N", 0.4354, 0.5072, 0.3869], ["N", 0.9865, 0.1265, 0.2542], ["O", 0.815, 0.0178, 0.6447], ["O", 0.7557, 0.6897, 0.791], ["O", 0.8996, 0.0253, 0.3726], ["Zr", 0.615, 0.7316, 0.822], ["O", 0.7547, 0.5088, 0.3077], ["O", 0.8339, 0.4514, 0.7442], ["Zr", 0.4499, 0.0215, 0.6923], ["N", 0.0923, 0.6458, 0.6556], ["Zr", 0.8948, 0.0299, 0.4553], ["N", 0.2161, 0.4884, 0.2538], ["O", 0.1004, 0.4049, 0.7815], ["Zr", 0.4602, 0.2138, 0.4286], ["O", 0.9585, 0.4799, 0.5202], ["O", 0.288, 0.8293, 0.7158], ["O", 0.2625, 0.0888, 0.5825], ["Zr", 0.0409, 0.5536, 0.4472], ["O", 0.3356, 0.9019, 0.6137], ["O", 0.5121, 0.1975, 0.637], ["O", 0.6507, 0.7769, 0.8973], ["O", 0.8527, 0.3524, 0.4357], ["O", 0.3215, 0.0453, 0.49], ["O", 0.3838, 0.3572, 0.7101], ["O", 0.4337, 0.5617, 0.8096], ["O", 0.7258, 0.5442, 0.6782], ["Zr", 0.135, 0.5545, 0.3161], ["Zr", 0.5601, 0.4938, 0.3256], ["Zr", 0.2371, 0.3309, 0.4045], ["O", 0.2905, 0.807, 0.8598], ["O", 0.4544, 0.6986, 0.592], ["O", 0.1193, 0.1794, 0.668], ["Zr", 0.5303, 0.9687, 0.3465], ["Zr", 0.7332, 0.348, 0.6772], ["O", 0.9692, 0.0239, 0.545], ["O", 0.2284, 0.1004, 0.2686], ["O", 0.7772, 0.4218, 0.5998], ["Zr", 0.6358, 0.8845, 0.6009], ["Zr", 0.0884, 0.0474, 0.7385], ["O", 0.9123, 0.2643, 0.5721], ["O", 0.6632, 0.1545, 0.7151], ["Zr", 0.2306, 0.8537, 0.7939], ["N", 0.9755, 0.5747, 0.3734], ["Zr", 0.2031, 0.2983, 0.2567], ["O", 0.599, 0.6618, 0.2838], ["O", 0.5816, 0.2273, 0.503], ["O", 0.4076, 0.9794, 0.2827], ["O", 0.2024, 0.5305, 0.5894], ["O", 0.5771, 0.8334, 0.3864], ["O", 0.9285, 0.3606, 0.6698], ["O", 0.422, 0.3644, 0.2663], ["O", 0.6288, 0.2488, 0.2386], ["O", 0.2535, 0.734, 0.4507], ["O", 0.2587, 0.1458, 0.392], ["Zr", 0.3818, 0.6692, 0.4109], ["O", 0.3653, 0.3097, 0.4747], ["Zr", 0.091, 0.0403, 0.3287], ["O", 0.2619, 0.0506, 0.6887], ["O", 0.1745, 0.4898, 0.405], ["Zr", 0.4492, 0.0811, 0.5615], ["Zr", 0.7229, 0.8233, 0.3269], ["O", 0.19, 0.2233, 0.7919], ["Zr", 0.4458, 0.189, 0.27], ["Zr", 0.6851, 0.5609, 0.5975], ["O", 0.1079, 0.8735, 0.3612], ["O", 0.7346, 0.7615, 0.5867], ["Zr", 0.7835, 0.266, 0.5096], ["Zr", 0.2931, 0.4301, 0.7603], ["O", 0.4271, 0.046, 0.776], ["Zr", 0.1318, 0.8491, 0.6443], ["O", 0.0198, 0.7243, 0.4696], ["O", 0.9132, 0.8579, 0.297], ["O", 0.0864, 0.2192, 0.4626], ["O", 0.7734, 0.0973, 0.4777], ["Zr", 0.0498, 0.5052, 0.7316], ["Zr", 0.3189, 0.705, 0.65], ["Zr", 0.8849, 0.164, 0.316], ["O", 0.694, 0.9785, 0.2951], ["O", 0.9077, 0.0364, 0.7504], ["O", 0.9999, 0.7756, 0.5838], ["Zr", 0.3601, 0.5043, 0.5546], ["O", 0.9862, 0.8419, 0.6991], ["O", 0.7275, 0.6763, 0.3777], ["O", 0.62, 0.8871, 0.7826], ["O", 0.082, 0.6736, 0.2736], ["O", 0.0611, 0.9629, 0.4668], ["N", 0.5388, 0.8854, 0.6718], ["O", 0.4194, 0.0116, 0.402], ["O", 0.7697, 0.8178, 0.4691], ["Zr", 0.1961, 0.1413, 0.5123], ["O", 0.7013, 0.1599, 0.3591], ["Zr", 0.9999, 0.4843, 0.5989], ["O", 0.6026, 0.0329, 0.5646], ["O", 0.2017, 0.2873, 0.5707], ["O", 0.4572, 0.6099, 0.4851], ["H", 0.9396, 0.0532, 0.2251], ["H", 0.2799, 0.5672, 0.2285], ["H", 0.7045, 0.2878, 0.2132], ["H", 0.3135, 0.8989, 0.2818], ["H", 0.3013, 0.7908, 0.8967], ["H", 0.7133, 0.8029, 0.9273], ["H", 0.5078, 0.0885, 0.799], ["H", 0.1166, 0.2175, 0.8148]]}, "structure_after_r2scan": {"lattice_angstrom": [[11.0, 0.0, 0.0], [-5.5, 9.526, 0.0], [0.0, 0.0, 24.954]], "sites_fractional": [["Mo", 0.1082, 0.6797, 0.079], ["S", 0.774, 0.3466, 0.0158], ["S", 0.7794, 0.3491, 0.1398], ["Mo", 0.2744, 0.0127, 0.0799], ["S", 0.9419, 0.6805, 0.0164], ["S", 0.9414, 0.6792, 0.142], ["Mo", 0.1069, 0.1783, 0.079], ["S", 0.7747, 0.8457, 0.0176], ["S", 0.7751, 0.8473, 0.1422], ["Mo", 0.2745, 0.5141, 0.0797], ["S", 0.9416, 0.1786, 0.0155], ["S", 0.9405, 0.1823, 0.1401], ["Mo", 0.442, 0.8467, 0.0798], ["S", 0.1111, 0.5155, 0.0157], ["S", 0.1068, 0.5131, 0.1414], ["Mo", 0.4423, 0.3469, 0.0802], ["S", 0.1085, 0.0122, 0.0167], ["S", 0.107, 0.0122, 0.1421], ["Mo", 0.6077, 0.6791, 0.0799], ["S", 0.2756, 0.3468, 0.0175], ["S", 0.2724, 0.345, 0.1419], ["Mo", 0.7745, 0.0136, 0.0789], ["S", 0.4418, 0.6799, 0.0172], ["S", 0.4415, 0.6801, 0.1425], ["Mo", 0.609, 0.1797, 0.0795], ["S", 0.2758, 0.8472, 0.017], ["S", 0.274, 0.8452, 0.1424], ["Mo", 0.775, 0.5141, 0.0787], ["S", 0.4415, 0.1801, 0.0177], ["S", 0.4419, 0.1791, 0.1426], ["Mo", 0.9419, 0.8463, 0.0795], ["S", 0.6068, 0.5129, 0.0169], ["S", 0.61, 0.5137, 0.1426], ["Mo", 0.9434, 0.348, 0.0772], ["S", 0.6075, 0.0128, 0.0167], ["S", 0.6093, 0.0136, 0.1422], ["Zr", 0.9533, 0.6916, 0.314], ["N", 0.489, 0.4321, 0.5929], ["O", 0.5274, 0.2593, 0.3394], ["Zr", 0.7883, 0.3765, 0.3592], ["Zr", 0.9218, 0.7908, 0.5165], ["O", 0.1302, 0.9293, 0.7948], ["Zr", 0.2082, 0.8902, 0.4293], ["O", 0.6416, 0.4192, 0.4125], ["Zr", 0.638, 0.5956, 0.4458], ["Zr", 0.8773, 0.6415, 0.7363], ["O", 0.2779, 0.5451, 0.7038], ["Zr", 0.734, 0.994, 0.7188], ["O", 0.3351, 0.7283, 0.339], ["O", 0.75, 0.5803, 0.5094], ["N", 0.137, 0.2588, 0.3337], ["O", 0.0605, 0.653, 0.77], ["Zr", 0.3389, 0.2422, 0.6383], ["O", 0.9396, 0.3627, 0.307], ["Zr", 0.001, 0.1515, 0.6031], ["N", 0.4439, 0.507, 0.384], ["N", 0.9993, 0.1248, 0.2537], ["O", 0.8231, 0.0099, 0.6412], ["O", 0.7648, 0.6729, 0.7876], ["O", 0.9057, 0.0209, 0.3705], ["Zr", 0.6253, 0.7149, 0.8201], ["O", 0.7639, 0.5063, 0.3035], ["O", 0.8437, 0.4356, 0.7396], ["Zr", 0.4585, 0.0108, 0.6882], ["N", 0.1021, 0.6327, 0.6542], ["Zr", 0.903, 0.0272, 0.4534], ["N", 0.2341, 0.4931, 0.252], ["O", 0.1098, 0.3884, 0.7779], ["Zr", 0.4702, 0.2128, 0.4262], ["O", 0.9783, 0.4796, 0.5167], ["O", 0.2958, 0.8192, 0.7117], ["O", 0.2724, 0.0792, 0.579], ["Zr", 0.0528, 0.5558, 0.4437], ["O", 0.3442, 0.8903, 0.6102], ["O", 0.5218, 0.1866, 0.6334], ["O", 0.6534, 0.7549, 0.8967], ["O", 0.8596, 0.358, 0.4332], ["O", 0.3307, 0.0432, 0.4863], ["O", 0.3943, 0.3434, 0.7073], ["O", 0.4437, 0.5461, 0.808], ["O", 0.743, 0.5319, 0.6725], ["Zr", 0.1459, 0.5595, 0.3125], ["Zr", 0.5703, 0.4925, 0.3243], ["Zr", 0.2459, 0.3309, 0.404], ["O", 0.3051, 0.7898, 0.8552], ["O", 0.4663, 0.6877, 0.5895], ["O", 0.1289, 0.1694, 0.6658], ["Zr", 0.5399, 0.9693, 0.3422], ["Zr", 0.7443, 0.3336, 0.6717], ["O", 0.9785, 0.0172, 0.5432], ["O", 0.2376, 0.101, 0.2679], ["O", 0.7853, 0.4029, 0.5928], ["Zr", 0.6456, 0.8741, 0.5972], ["Zr", 0.0981, 0.0341, 0.7349], ["O", 0.9273, 0.2603, 0.567], ["O", 0.6713, 0.1416, 0.7114], ["Zr", 0.2402, 0.8391, 0.7902], ["N", 0.9873, 0.5742, 0.3686], ["Zr", 0.2169, 0.3008, 0.2579], ["O", 0.6039, 0.6586, 0.2812], ["O", 0.5897, 0.2207, 0.4994], ["O", 0.4121, 0.9761, 0.2793], ["O", 0.2151, 0.5197, 0.588], ["O", 0.5861, 0.8348, 0.3827], ["O", 0.9406, 0.3467, 0.665], ["O", 0.4335, 0.3642, 0.2624], ["O", 0.6421, 0.2321, 0.2425], ["O", 0.2656, 0.7371, 0.4468], ["O", 0.2664, 0.1449, 0.3915], ["Zr", 0.3928, 0.6697, 0.4083], ["O", 0.3751, 0.3106, 0.4737], ["Zr", 0.0964, 0.038, 0.3268], ["O", 0.2705, 0.0388, 0.6848], ["O", 0.1854, 0.4905, 0.4032], ["Zr", 0.458, 0.0712, 0.5575], ["Zr", 0.7304, 0.822, 0.3229], ["O", 0.1992, 0.2082, 0.789], ["Zr", 0.453, 0.1864, 0.2673], ["Zr", 0.6993, 0.5505, 0.5927], ["O", 0.1152, 0.8723, 0.3576], ["O", 0.747, 0.7521, 0.5831], ["Zr", 0.7961, 0.2701, 0.5073], ["Zr", 0.3041, 0.4164, 0.7575], ["O", 0.4348, 0.0325, 0.7719], ["Zr", 0.1412, 0.8354, 0.6411], ["O", 0.0309, 0.7239, 0.4662], ["O", 0.9196, 0.8565, 0.2933], ["O", 0.0948, 0.216, 0.4611], ["O", 0.7862, 0.1013, 0.4742], ["Zr", 0.0583, 0.4884, 0.7281], ["Zr", 0.3308, 0.6935, 0.648], ["Zr", 0.8935, 0.1641, 0.3144], ["O", 0.7036, 0.9786, 0.2914], ["O", 0.9167, 0.0211, 0.7465], ["O", 0.0068, 0.7565, 0.5807], ["Zr", 0.3721, 0.4941, 0.5511], ["O", 0.9964, 0.8277, 0.6962], ["O", 0.7363, 0.6754, 0.3738], ["O", 0.6319, 0.8697, 0.7797], ["O", 0.0907, 0.6757, 0.2692], ["O", 0.0688, 0.9603, 0.4638], ["N", 0.548, 0.8732, 0.6692], ["O", 0.429, 0.0125, 0.3976], ["O", 0.7788, 0.8142, 0.4671], ["Zr", 0.2056, 0.1365, 0.5094], ["O", 0.7129, 0.1608, 0.3564], ["Zr", 0.0153, 0.4786, 0.595], ["O", 0.6087, 0.02, 0.5616], ["O", 0.2131, 0.2788, 0.5697], ["O", 0.4675, 0.6088, 0.4818], ["H", 0.9531, 0.0499, 0.225], ["H", 0.3285, 0.5732, 0.2386], ["H", 0.7345, 0.3045, 0.2329], ["H", 0.3182, 0.8948, 0.2782], ["H", 0.2965, 0.7685, 0.8926], ["H", 0.7175, 0.81, 0.9245], ["H", 0.5135, 0.0866, 0.795], ["H", 0.1264, 0.2047, 0.8118]]}, "definitions": "The barrier for holes is the channel's valence edge less the insulator's, and that for electrons is the insulator's conduction edge less the channel's. By our own rule, the glass's valence edge passes over one filled level for every 20 anions, which in oxides usually puts it 0.2 to 0.7 eV under the highest, and with nitrogen can put it further. Its conduction edge passes over up to as many empty levels that are spread over fewer than ten atoms.", "run_times": ["r²SCAN and HSE06 on the channel in our DFT code, 2 runs (3 to 12 atoms): 8 to 30 s each on 16 vCPUs (AMD EPYC, Intel Xeon).", "melt, quench and vibrations of the glass with PET-MAD, 6 runs (99 atoms): 1,173 to 2,043 s each on 4 vCPUs (AMD EPYC, Intel Xeon).", "r²SCAN relaxation of the glass in our DFT code, 6 runs (99 atoms): 108 to 392 s each on 16 vCPUs (AMD EPYC).", "levels of the glass in our DFT code, once with HSE06 and twice with dielectric-dependent PBE0, 6 runs (99 atoms): 217 to 528 s each on 16 vCPUs (AMD EPYC, Intel Xeon).", "melt and quench of the film with PET-MAD, 16 runs (122 atoms): 1,449 to 2,379 s each on 4 vCPUs (AMD EPYC).", "relaxation of the sheet on the film with PET-MAD and D3, 16 runs (158 atoms): 440 to 732 s each on 4 vCPUs (AMD EPYC).", "r²SCAN+rVV10 relaxation of the stack in our DFT code, 16 runs (158 atoms): 68 to 264 s each on 16 vCPUs (AMD EPYC, Intel Xeon)."]}